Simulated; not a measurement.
{"formula": "BaZnAl", "space_group": "P-6m2", "property": "orbital make-up of the electronic states", "method": {"name": "r²SCAN, with Löwdin's projections of the states", "program": "our DFT code", "known_error": "In our tests on 61 crystals, our DFT code and VASP agreed within 0.05 eV on a centre and 1 point on a share nine times in ten, but another choice of orbitals often changes a share by 10 to 60% of itself, and typically moves a centre by 0.1 eV, or by 0.3 for an early metal's d and 0.7 for a metal's p."}, "notes": ["Our DFT code projects the states on free atoms' orbitals, made orthogonal by Löwdin's method, and our own script averages over energy, so counts and shares are approximate.", "A shell's centre is the mean energy of the middle 80% of its filled states, over all its element's atoms, and its marks are the means around their 10% and 90% points. Its count includes its share of the bonds, so a formally empty shell has one too.", "In our tests against measurement (in arXiv:1505.05245 and arXiv:2007.11150), r²SCAN put the d states of Zn and Cd 1.6 to 3.2 eV too high.", "Energies are from the Fermi level, and states are counted down to −17 eV. A shell may have gaps between its marks, so its centre is a mean and needn't be a level. Weight in a distant band can pull a mark far out, and the centre too.", "Densities of states are of both spins, and are converged to about 5%, except beside narrow peaks and in dips. Those at the Fermi level are averaged over about 0.1 eV, so beside a steep edge they take in its tail.", "The rest of the states lies in shells that aren't named, such as most elements' outer s, or in no orbital, as between the atoms. Most metals' empty p shells aren't projected on, so their neighbours' counts and shares take in part of that weight.", "The empty d shell of Ba is projected on for the shares, and not for the counts.", "The d shell of Ba is wide enough to take in part of the neighbours' states, so its weight at the Fermi level can be too high.", "These states are calculated without spin–orbit coupling, which would split Ba 5p."], "caution": "The crystal's structure or ground state is in some doubt; see the notes after the results.", "structure": {"cell": {"a": 4.452, "c": 5.237}, "sites": [["Ba", "1a", 0, 0, 0], ["Zn", "1d", "1/3", "2/3", 0.5], ["Al", "1f", "2/3", "1/3", 0.5]], "relaxed_in": "r²SCAN", "starting_structure": "a calculated one from the Alexandria database"}, "values": {"filled_shells": {"Ba 5p": {"electrons_per_atom": 6.0, "centre_eV": -13.72, "lower_mark_eV": -13.9, "upper_mark_eV": -13.6}, "Zn 3d": {"electrons_per_atom": 10.0, "centre_eV": -7.18, "lower_mark_eV": -7.3, "upper_mark_eV": -7.1}, "Al 3p": {"electrons_per_atom": 3.2, "centre_eV": -1.34, "lower_mark_eV": -5.1, "upper_mark_eV": -0.2}}, "states_at_the_fermi_level_per_eV_per_atom": 0.7, "mean_states_per_eV_per_atom_in_ranges_from_the_fermi_level": {"−1.5 to 0 eV": 0.69, "−0.3 to 0 eV": 1.01, "0 to 0.3 eV": 0.53, "0 to 1.5 eV": 0.6}, "shares_at_the_fermi_level_percent": {"Al 3p": 53, "Ba 5d": 31, "Zn 3d": 1, "the rest": 15}, "states_at_the_fermi_level_per_eV_per_atom_of_its_element": {"Ba 5d": 0.66, "Zn 3d": 0.014, "Al 3p": 1.11}}, "ground_state": {"method": "r²SCAN", "program": "our DFT code", "energy_above_hull_meV_per_atom": 74, "magnetic_order": "ferromagnetic", "kind_of_order_is_decided_in_this_method": false}, "notes_on_the_results": {"notes": ["Within 1.5 eV of the Fermi level the density of states, per eV and atom and averaged over about 0.1 eV, is highest (1.16) at −0.30 eV. It stays above half of that from −1.08 to +0.13 eV. Within 1.5 eV of the Fermi level it is lowest (0.27) at the lower end of that range.", "The remaining notes are on the crystal's structure and ground state.", "Another structure of this formula, one from Alexandria in space group Cmcm, lies 44 meV per atom below the crystal.", "The magnetic order is undecided, since no order with opposed spins was tried. DFT often gives a metal weak moments that the real one lacks, so this one's may not be real."]}, "run_times": {"this_property": ["Our DFT code, r²SCAN single point with density of states, 2 runs (3 atoms, 567 k-points, 3,757-point k-mesh for the density of states, spin-polarised): 95 to 99 s each on 4 vCPUs (Intel Xeon).", "Of these, the runs added for the analysis of the shells (methods run: r²SCAN) used 6.6 vCPU-minutes.", "Of these, the runs added for the analysis of the Fermi level (methods run: r²SCAN) used 6.3 vCPU-minutes.", "A calculation may also rest on runs that weren't added for it."]}}